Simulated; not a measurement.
{"formula": "TaRhGa2", "space_group": "P4/mmm", "property": "optical response and colour of a metal", "method": {"name": "r²SCAN", "program": "dft", "known_error": "In our tests on 21 metals, its reflectance near 633 nm missed the measured one by 4 percentage points in the median, but by 19 to 28 in copper, TiN and AuAl₂, and in an earlier test by 38 in VN."}, "notes": ["The spectrum is that of independent particles, without local fields or spin–orbit coupling. The free electrons' damping isn't calculated, but taken as 0.1 eV. The transitions between bands are smeared by 0.1 eV, and their lifetimes, which would smooth peaks and dips, are left out.", "A reflectance is a flat surface's at normal incidence, and the colour is that of its mirror reflection in daylight. They and ε are means over polarisations. The film is free-standing and has that mean ε, and the sunlight is AM1.5G. The sphere is far smaller than the wavelength, and a value for a range is a mean over photon energy.", "The lowest plasmon is taken as the first energy at which ε₁ rises through zero with an ε₂ under 2, or under 5 if that zero is sharp. The strongest peak of energy loss can lie far higher. Over 8 eV ε₁ often grazes zero, so the plasmon can be many eV wide, and another zero could have counted. Its energy hasn't been tested against measurement."], "values": {"unscreened_plasma_energy_of_free_electrons_eV": 5.04, "polarisation_of_plasmon_and_onset": "none, as they are those of the mean ε", "lowest_plasmon_eV": 19.05, "interband_onset_eV": null, "reflectance_percent": {"450 nm": 47, "550 nm": 56, "633 nm": 56, "650 nm": 58}, "permittivity_at_633_nm": {"ε1": -1.6, "ε2": 22}, "interband_ε2": {"0.5 eV": 27, "0.75 eV": 31, "1 eV": 37, "1.25 eV": 34, "1.5 eV": 29, "2 eV": 21, "3 eV": 14, "5 eV": 8.6}, "plasmonic_quality_−ε1/ε2_at_633_nm": 0.07, "colour_CIELAB": {"L*": 79, "a*": -3, "b*": 7, "C*": 8}, "sunlight_absorbed_by_an_opaque_piece_percent": 41, "daylight_through_a_10_nm_film_percent": 22, "width_of_hyperbolic_range_eV": 0.0, "absorption_of_a_small_sphere_in_water_um2_per_um3": {"400 to 700 nm": 15, "700 to 1350 nm": 4.6}, "mean_interband_ε2_from_800_to_2500_nm": 32}, "structure": {"cell": {"a": 2.951, "c": 6.83}, "sites": [["Ta", "1a", 0, 0, 0], ["Rh", "1b", 0, 0, 0.5], ["Ga", "2h", 0.5, 0.5, 0.2773]], "relaxed_in": "r²SCAN", "starting_structure": "a calculated one from the Alexandria database"}, "ground_state": {"method": "r²SCAN", "program": "dft", "energy_above_hull_meV_per_atom": 104, "magnetic_order": "none"}, "notes_on_the_results": {"notes": ["The free electrons' plasma energy is 5.04 eV (5.1 across c and 5.0 along c). The mean ε₁ first rises through zero at 0.92 eV, but with an ε₂ of 39 that is too damped to count as a plasmon. The lowest zero that is sharp, or has little loss, is the plasmon at 19.05 eV.", "Up to 8 eV, the mean ε₂ of the transitions between bands has a local peak of 37 at 1.0 eV. It is already over 1 at 0.3 eV, the lowest energy that is looked at, so no onset is given. A clear window, in which it stays under 1 just above the plasmon, is looked for only where the plasmon lies under 5 eV.", "The absorption of a small sphere of it in water has no strong, clear peak between 0.5 and 5 eV, but rises to 55 μm² per μm³ by 5 eV. The sphere's plasmon needs ε₁ near −3.5 and a small ε₂.", "From 6.03 eV to 7.38 eV, ε₁ is negative for one polarisation and positive for another, and that is the widest of several such stretches. But to count as hyperbolic it has to be larger in size than ε₂ in both, and no such range is 0.05 eV wide. Within that stretch it comes nearest at 7.19 eV, where ε is −1.6 + 7.9i across c and 2.0 + 9.6i along c."]}, "run_times": {"this_property": ["r²SCAN single point with independent-particle optics (4 atoms, 968 k-points, 484-point k-mesh for the optics, 58 bands, k·p interpolation between the k-points): 20 s on 4 vCPUs (AMD EPYC)."]}}